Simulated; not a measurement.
{"formula": "AgCuGa2Te2Se2", "space_group": "C2", "property": "point defect", "of": {"defect": "Se vacancy"}, "method": {"name": "HSE06 supercell at one k-point, with the atoms held where r²SCAN+rVV10 left them after a search in PBEsol, and corrected for its size", "program": "VASP 6.6.1, with our DFT code for the band gap and the permittivities, and pydefect 0.10.1 for the correction", "known_error": "Seven anion vacancies' levels were 0.5 eV from measured ones on average."}, "notes": ["Charges from +2 to −2 were calculated, in a supercell of 48 atoms whose images lie 11.1 Å apart. There, at one mean-value k-point, away from Γ, VASP relaxed 14 defect structures with PBEsol, and then, with r²SCAN+rVV10, the best at each charge that the defect held. A relaxation stops, often at its first step in the second functional, once it is predicted to gain under 4 meV more in the first or 8 meV in the second, and that gain is counted. One that runs out of steps may have up to 50 meV left. The size correction (after Kumagai and Oba) uses a static permittivity of 12.0 to 12.6 by axis.", "Only the nearest neighbours are listed, so longer bonds may be left out.", "The remaining notes are on the crystal's structure and ground state.", "r²SCAN+rVV10 puts Cu's and Ag's filled d levels too high, so such a compound's gap is typically 0.6 to 1.1 eV too narrow, and can close.", "With spin–orbit coupling a gap in r²SCAN+rVV10 is usually too narrow, so it needn't be nearer the real one than the gap without."], "caution": "Some of these results are doubtful; see the notes after them.", "structure": {"cell": {"a": 8.38, "b": 11.56, "c": 5.911, "beta": 134.21}, "sites": [["Ag", "2a", 0, 0, 0], ["Cu", "2b", 0, 0.7792, 0.5], ["Ga", "2a", 0, 0.5096, 0], ["Ga", "2b", 0, 0.2717, 0.5], ["Te", "4c", 0.2378, 0.6477, 0.9853], ["Se", "4c", 0.2315, 0.3855, 0.466]], "relaxed_in": "r²SCAN+rVV10", "starting_structure": "a calculated one from the Materials Project"}, "values": {"host_band_gap_eV": 1.19}, "ground_state": {"method": "r²SCAN+rVV10", "program": "our DFT code", "energy_above_hull_meV_per_atom": 34, "magnetic_order": "none"}, "notes_on_the_results": {"notes": ["VASP then ran HSE06 on four of the defect's structures and on the perfect cell, with the atoms held. Those are the states that were stable in r²SCAN or might become so, and the hybrid hasn't tested any other charge. The valence-band top is the perfect cell's highest level, moved by r²SCAN's step from its k-point to the true top, and the gap of 1.2 eV is HSE06's by our DFT code. These values leave out spin–orbit coupling, which narrows the ground state's gap by 0.12 eV.", "As the Fermi level rises through the gap, the defect's charge seems to go from +2 to 0, then −1. (+2/0) isn't settled: at a charge of +1, not every starting structure settled in the search for a distortion that traps its electron. Whatever that state's energy, the charges +2 and 0 cross 0.18 eV above the valence-band top and 1.01 eV below the conduction-band bottom. The charge of 0 may not be stable at all, since the state at a charge of +1 may lie lower. (0/−1) isn't settled, and came out 1.07 eV above the valence-band top and 0.12 eV below the conduction-band bottom.", "Counting from the valence-band top, the study from r²SCAN+rVV10's energies, in the same gap, has (0/−1) at 1.07 eV; (−1/−2) at 1.07 eV.", "At a charge of +2, its 2 nearest Ga (at first 2.45 Å away) move about 0.75 Å outwards, its nearest Cu (at first 2.45 Å away) moves about 0.8 Å outwards, and its nearest Ag (at first 2.62 Å away) moves about 0.55 Å outwards. At a charge of 0, one Ag atom nearby moves 1.8 Å towards the site, and then has 2 Ga at 2.58 to 2.61 Å and 1 Cu at 3.05 Å. At a charge of −1, with one unpaired electron and 66% of the atoms' spin on two Ga, two Te and one Ag, one Ag atom nearby moves 1.6 Å towards the site, and then has 2 Ga at 2.59 Å and 1 Te at 3.07 Å.", "Not every starting structure settled in the search for a distortion that traps an electron at a charge of +2, so a lower state at a charge of +1 may have been missed."]}, "run_times": {"this_property": ["Our DFT code, r²SCAN single point, 2 runs (8 atoms): 11 s (48 k-points) and 45 s (200 k-points) on 4 vCPUs (Intel Xeon).", "Our DFT code, r²SCAN single point with band energies, 3 runs (8 atoms): from 13 s (112 k-points, bands at 4 k-points) to 39 s (120 k-points, bands at 180 k-points) on 4 vCPUs, summing to 75 s.", "Our DFT code, HSE06 single point with band energies (8 atoms, 75 k-points, bands at 2 k-points): 1.9 min on 16 vCPUs (Intel Xeon 6975P-C).", "Our DFT code, r²SCAN DFPT Γ-point phonons, permittivity and Born charges with their ground state (8 atoms, 200 k-points, further k-points of its own for the field's response): 2.9 min on 16 vCPUs (AMD EPYC).", "pydefect, finite-size charge corrections, 25 runs: 1 to 3 s each on 4 vCPUs, summing to 57 s.", "Its runs, timed or not, include those on the perfect crystal, and the semilocal search for the defect's structures."]}}